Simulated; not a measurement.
{"material": "Ge/Si₀.₂₅Ge₀.₇₅ on Ge(001)", "family": "junctions of silicon, germanium and tin", "design": {"substrate": "Ge", "face": "001", "first": "Ge", "second": "Si0.25Ge0.75"}, "junction": "Ge/Si₀.₂₅Ge₀.₇₅ on Ge(001)", "substrate": "Ge", "face": "001", "method": "VASP. Each layer is strained to the substrate's lattice and relaxed in r²SCAN+rVV10. Its band edges are HSE06's, plus the shift that spin–orbit coupling gives the valence edge in r²SCAN. A superlattice of the two, relaxed in r²SCAN, lines them up. An alloy's conduction edge is the centre of its lowest unfolded valley. Its valence edge comes from the centre of its cell's three top levels, split again by the standard three-band formula, with its parents' calculated splitting under this strain and the cell's own strength of spin–orbit coupling.", "check_against_measurements": {"summary": "Against 19 measured junctions on (001), the barrier for holes missed by 0.10 eV on average, which passed narrowly. Most were measured by only one laboratory each, 17 have pure silicon as one side, and only three differ in tin, by up to 10%. The four barriers for electrons all join silicon to alloys with at most 35% germanium, so those in germanium-rich or tin alloys are unchecked, as are junctions of germanium with its tin alloys, the (110) face and the gaps.", "properties": {"barrier for holes": {"bar": "met", "least_change_taken_as_resolved": "0.2 eV"}, "barrier for electrons": {"bar": "missed, with only four measured junctions against the six needed, though those were 0.05 eV off on average", "least_change_taken_as_resolved": "0.2 eV"}}}, "limits": "The atoms are at rest and the interfaces abrupt. Each layer is taken as coherent and uniform, whether or not it could be grown so. This method's gaps are mostly too small, by up to about 0.3 eV in cubic III–V compounds, 0.5 in cubic II–VI ones and 0.9 in ZnO, so it can close a narrow gap that is really open. Against the centre of the top levels in cells of 256 atoms, in r²SCAN without spin–orbit coupling, an alloy's valence edge was mostly within 0.04 eV, but up to 0.12 too low in alloys of very unlike anions, whose highest, partly localised level lay up to 0.18 above it. The small cell also mixes the valleys, so the conduction edge can lie 0.3 eV above the cell's lowest level, and is then uncertain by about 0.1.", "definition": "A barrier is the step in energy that a carrier meets in passing from the first layer into the second, as the mean of the superlattice's two interfaces. For electrons it is the second layer's conduction edge less the first's, and for holes the first layer's valence edge less the second's.", "barriers_eV": {"HSE06": {"electrons": -0.078, "holes": 0.102}, "HSE06 with spin–orbit coupling": {"electrons": -0.078, "holes": 0.15}}, "alignment_as_calculated": "of type II, with electrons in the second layer and holes in the first, whose edges lie 0.64 eV apart, though its smaller barrier is near enough to zero for the method's error to change the type", "first_layer": {"material": "Ge", "cell": "four atoms", "unstrained_a_by_Vegards_law_A": 5.65, "mean_strain_in_plane_percent": 0.0, "strain_along_growth_axis_percent": 0.0, "mean_tensile_stress_in_plane_GPa": -0.0, "mean_bond_lengths_A": {"Ge–Ge": 2.447}, "band_gap_eV": {"HSE06": 0.812, "HSE06 with spin–orbit coupling": 0.716}, "HSE06_valleys_above_conduction_edge_eV": {"L": [-0.0, -0.0, 0.0, 0.0], "Γ": [0.09], "Δ": [0.24, 0.24, 0.24], "X": [0.44, 0.44, 0.44]}, "r2SCAN_splitting_of_top_two_valence_bands_eV": 0.0, "structure_before_relaxing": {"cell_A": [[3.995, 0.0, 0.0], [0.0, 3.995, 0.0], [0.0, 0.0, 5.65]], "symbols": ["Ge", "Ge", "Ge", "Ge"], "positions_A": [[0.0, 0.0, 0.706], [1.998, 0.0, 2.119], [1.998, 1.998, 3.531], [0.0, 1.998, 4.944]]}, "structure_after_relaxing": {"cell_A": [[3.995, 0.0, 0.0], [0.0, 3.995, 0.0], [0.0, 0.0, 5.65]], "symbols": ["Ge", "Ge", "Ge", "Ge"], "positions_A": [[0.0, 0.0, 0.706], [1.998, 0.0, 2.119], [1.998, 1.998, 3.531], [0.0, 1.998, 4.944]]}}, "second_layer": {"material": "Si0.25Ge0.75", "cell": "one special quasirandom structure of 32 atoms", "unstrained_a_by_Vegards_law_A": 5.596, "mean_strain_in_plane_percent": 0.96, "strain_along_growth_axis_percent": -0.87, "mean_tensile_stress_in_plane_GPa": 1.6, "mean_bond_lengths_A": {"Ge–Ge": 2.451, "Si–Ge": 2.413, "Si–Si": 2.377}, "band_gap_eV": {"HSE06": 0.835, "HSE06 with spin–orbit coupling": 0.788}, "HSE06_valleys_above_conduction_edge_eV": {"Δ": [0.2, 0.19, 0.0], "X": [0.34, 0.3, 0.12], "L": [0.14, 0.15, 0.13, 0.16], "Γ": [0.64]}, "splitting_of_top_two_valence_bands_from_its_parents_under_this_strain_eV": 0.097, "small_cells_own_highest_level_above_the_valence_edge_eV": 0.003, "structure_before_relaxing": {"cell_A": [[7.99, 0.0, 0.0], [0.0, 7.99, 0.0], [0.0, 0.0, 11.091]], "symbols": ["Ge", "Ge", "Ge", "Ge", "Si", "Ge", "Ge", "Ge", "Ge", "Ge", "Ge", "Ge", "Si", "Si", "Ge", "Ge", "Ge", "Ge", "Ge", "Si", "Ge", "Ge", "Ge", "Ge", "Ge", "Ge", "Si", "Ge", "Si", "Ge", "Si", "Si"], "positions_A": [[0.0, 0.0, 0.693], [1.998, 0.0, 2.08], [1.998, 1.998, 3.466], [0.0, 1.998, 4.852], [0.0, 0.0, 6.239], [1.998, 0.0, 7.625], [1.998, 1.998, 9.012], [0.0, 1.998, 10.398], [0.0, 3.995, 0.693], [1.998, 3.995, 2.08], [1.998, 5.993, 3.466], [0.0, 5.993, 4.852], [0.0, 3.995, 6.239], [1.998, 3.995, 7.625], [1.998, 5.993, 9.012], [0.0, 5.993, 10.398], [3.995, 0.0, 0.693], [5.993, 0.0, 2.08], [5.993, 1.998, 3.466], [3.995, 1.998, 4.852], [3.995, 0.0, 6.239], [5.993, 0.0, 7.625], [5.993, 1.998, 9.012], [3.995, 1.998, 10.398], [3.995, 3.995, 0.693], [5.993, 3.995, 2.08], [5.993, 5.993, 3.466], [3.995, 5.993, 4.852], [3.995, 3.995, 6.239], [5.993, 3.995, 7.625], [5.993, 5.993, 9.012], [3.995, 5.993, 10.398]]}, "structure_after_relaxing": {"cell_A": [[7.99, 0.0, 0.0], [0.0, 7.99, 0.0], [0.0, 0.0, 11.094]], "symbols": ["Ge", "Ge", "Ge", "Ge", "Si", "Ge", "Ge", "Ge", "Ge", "Ge", "Ge", "Ge", "Si", "Si", "Ge", "Ge", "Ge", "Ge", "Ge", "Si", "Ge", "Ge", "Ge", "Ge", "Ge", "Ge", "Si", "Ge", "Si", "Ge", "Si", "Si"], "positions_A": [[-0.004, -0.005, 0.695], [2.007, -0.004, 2.086], [2.025, 2.002, 3.501], [-0.0, 2.002, 4.911], [-0.008, -0.012, 6.247], [1.978, -0.006, 7.598], [1.993, 2.027, 8.973], [-0.001, 2.006, 10.397], [-0.008, 4.001, 0.701], [2.003, 4.001, 2.079], [1.994, 5.99, 3.486], [-0.024, 5.988, 4.883], [0.017, 4.006, 6.267], [2.003, 4.0, 7.579], [2.024, 5.962, 8.988], [-0.023, 5.984, 10.367], [4.001, -0.035, 0.664], [5.984, -0.027, 2.116], [5.966, 2.007, 3.509], [3.996, 2.028, 4.887], [4.003, 0.02, 6.219], [6.013, -0.028, 7.628], [5.997, 2.002, 8.996], [3.996, 2.001, 10.387], [4.006, 4.03, 0.669], [5.988, 4.023, 2.111], [5.995, 5.985, 3.493], [4.017, 5.962, 4.861], [3.976, 3.977, 6.241], [5.985, 4.021, 7.605], [5.967, 5.987, 9.01], [4.018, 5.989, 10.359]]}}, "superlattice_before_relaxing": {"cell_A": [[7.99, 0.0, 0.0], [0.0, 7.99, 0.0], [0.0, 0.0, 33.592]], "symbols": ["Ge", "Ge", "Ge", "Ge", "Ge", "Ge", "Ge", "Ge", "Ge", "Ge", "Ge", "Ge", "Ge", "Ge", "Ge", "Ge", "Ge", "Ge", "Ge", "Ge", "Ge", "Ge", "Ge", "Ge", "Ge", "Ge", "Ge", "Ge", "Ge", "Ge", "Ge", "Ge", "Ge", "Ge", "Ge", "Ge", "Ge", "Ge", "Ge", "Ge", "Ge", "Ge", "Ge", "Ge", "Ge", "Ge", "Ge", "Ge", "Ge", "Ge", "Ge", "Ge", "Si", "Ge", "Ge", "Ge", "Ge", "Ge", "Ge", "Ge", "Si", "Si", "Ge", "Ge", "Ge", "Ge", "Ge", "Si", "Ge", "Ge", "Ge", "Ge", "Ge", "Ge", "Si", "Ge", "Si", "Ge", "Si", "Si", "Ge", "Ge", "Ge", "Ge", "Ge", "Ge", "Ge", "Ge", "Ge", "Ge", "Ge", "Si", "Ge", "Ge", "Si", "Ge"], "positions_A": [[7.99, 7.99, 0.706], [1.998, 7.99, 2.119], [1.998, 1.998, 3.531], [7.99, 1.998, 4.944], [7.99, 7.99, 6.356], [1.998, 7.99, 7.769], [1.998, 1.998, 9.181], [7.99, 1.998, 10.594], [7.99, 7.99, 12.006], [1.998, 7.99, 13.419], [1.998, 1.998, 14.831], [7.99, 1.998, 16.244], [7.99, 3.995, 0.706], [1.998, 3.995, 2.119], [1.998, 5.993, 3.531], [7.99, 5.993, 4.944], [7.99, 3.995, 6.356], [1.998, 3.995, 7.769], [1.998, 5.993, 9.181], [7.99, 5.993, 10.594], [7.99, 3.995, 12.006], [1.998, 3.995, 13.419], [1.998, 5.993, 14.831], [7.99, 5.993, 16.244], [3.995, 7.99, 0.706], [5.993, 7.99, 2.119], [5.993, 1.998, 3.531], [3.995, 1.998, 4.944], [3.995, 7.99, 6.356], [5.993, 7.99, 7.769], [5.993, 1.998, 9.181], [3.995, 1.998, 10.594], [3.995, 7.99, 12.006], [5.993, 7.99, 13.419], [5.993, 1.998, 14.831], [3.995, 1.998, 16.244], [3.995, 3.995, 0.706], [5.993, 3.995, 2.119], [5.993, 5.993, 3.531], [3.995, 5.993, 4.944], [3.995, 3.995, 6.356], [5.993, 3.995, 7.769], [5.993, 5.993, 9.181], [3.995, 5.993, 10.594], [3.995, 3.995, 12.006], [5.993, 3.995, 13.419], [5.993, 5.993, 14.831], [3.995, 5.993, 16.244], [7.986, 7.985, 17.645], [2.007, 7.986, 19.036], [2.025, 2.002, 20.451], [7.99, 2.002, 21.861], [7.983, 7.978, 23.197], [1.978, 7.985, 24.548], [1.993, 2.027, 25.923], [7.99, 2.006, 27.347], [7.982, 4.001, 17.651], [2.003, 4.001, 19.029], [1.994, 5.99, 20.436], [7.967, 5.988, 21.833], [0.017, 4.006, 23.217], [2.003, 4.0, 24.529], [2.024, 5.962, 25.938], [7.967, 5.984, 27.317], [4.001, 7.955, 17.614], [5.984, 7.964, 19.066], [5.966, 2.007, 20.459], [3.996, 2.028, 21.837], [4.003, 0.02, 23.169], [6.013, 7.963, 24.578], [5.997, 2.002, 25.946], [3.996, 2.001, 27.337], [4.006, 4.03, 17.619], [5.988, 4.023, 19.061], [5.995, 5.985, 20.443], [4.017, 5.962, 21.811], [3.976, 3.977, 23.191], [5.985, 4.021, 24.555], [5.967, 5.987, 25.96], [4.018, 5.989, 27.309], [7.986, 7.985, 28.74], [2.007, 7.986, 30.13], [2.025, 2.002, 31.545], [7.99, 2.002, 32.956], [7.982, 4.001, 28.746], [2.003, 4.001, 30.124], [1.994, 5.99, 31.53], [7.967, 5.988, 32.927], [4.001, 7.955, 28.708], [5.984, 7.964, 30.16], [5.966, 2.007, 31.553], [3.996, 2.028, 32.932], [4.006, 4.03, 28.714], [5.988, 4.023, 30.155], [5.995, 5.985, 31.537], [4.017, 5.962, 32.905]]}, "superlattice_after_relaxing": {"cell_A": [[7.99, 0.0, 0.0], [0.0, 7.99, 0.0], [0.0, 0.0, 33.592]], "symbols": ["Ge", "Ge", "Ge", "Ge", "Ge", "Ge", "Ge", "Ge", "Ge", "Ge", "Ge", "Ge", "Ge", "Ge", "Ge", "Ge", "Ge", "Ge", "Ge", "Ge", "Ge", "Ge", "Ge", "Ge", "Ge", "Ge", "Ge", "Ge", "Ge", "Ge", "Ge", "Ge", "Ge", "Ge", "Ge", "Ge", "Ge", "Ge", "Ge", "Ge", "Ge", "Ge", "Ge", "Ge", "Ge", "Ge", "Ge", "Ge", "Ge", "Ge", "Ge", "Ge", "Si", "Ge", "Ge", "Ge", "Ge", "Ge", "Ge", "Ge", "Si", "Si", "Ge", "Ge", "Ge", "Ge", "Ge", "Si", "Ge", "Ge", "Ge", "Ge", "Ge", "Ge", "Si", "Ge", "Si", "Ge", "Si", "Si", "Ge", "Ge", "Ge", "Ge", "Ge", "Ge", "Ge", "Ge", "Ge", "Ge", "Ge", "Si", "Ge", "Ge", "Si", "Ge"], "positions_A": [[7.986, 7.99, 0.725], [2.003, 7.99, 2.121], [1.998, 1.998, 3.533], [7.993, 1.998, 4.95], [7.991, 7.988, 6.357], [1.997, 7.989, 7.771], [1.997, 1.998, 9.181], [7.991, 1.998, 10.592], [7.992, 7.991, 12.004], [1.998, 7.993, 13.417], [1.998, 1.995, 14.837], [7.981, 1.993, 16.238], [7.985, 3.995, 0.721], [2.002, 3.995, 2.119], [2.004, 5.992, 3.532], [7.99, 5.992, 4.939], [7.991, 3.997, 6.357], [1.997, 3.996, 7.771], [1.997, 5.992, 9.182], [7.991, 5.992, 10.594], [7.992, 3.994, 12.005], [1.997, 3.993, 13.422], [1.995, 5.996, 14.828], [7.989, 5.998, 16.243], [4.0, 8.015, 0.705], [5.988, 7.998, 2.131], [5.993, 1.998, 3.547], [3.992, 1.998, 4.951], [3.994, 7.99, 6.361], [5.993, 7.99, 7.77], [5.993, 1.998, 9.181], [3.995, 1.998, 10.592], [3.994, 7.991, 12.003], [5.993, 7.99, 13.411], [5.991, 1.996, 14.82], [4.004, 1.996, 16.242], [4.001, 3.969, 0.702], [5.988, 3.987, 2.13], [5.987, 5.992, 3.532], [3.995, 5.992, 4.95], [3.994, 3.995, 6.361], [5.993, 3.996, 7.77], [5.993, 5.992, 9.183], [3.994, 5.992, 10.594], [3.994, 3.995, 12.007], [5.994, 3.996, 13.415], [5.995, 5.995, 14.826], [3.996, 5.995, 16.234], [7.982, 7.995, 17.662], [2.002, 8.001, 19.054], [2.018, 2.004, 20.477], [7.988, 2.003, 21.882], [7.982, 7.975, 23.202], [1.978, 7.984, 24.548], [1.992, 2.03, 25.918], [7.991, 2.009, 27.343], [7.984, 3.992, 17.642], [1.995, 3.987, 19.041], [1.991, 5.988, 20.434], [7.967, 5.986, 21.837], [0.017, 4.01, 23.225], [2.003, 4.001, 24.527], [2.025, 5.959, 25.934], [7.967, 5.98, 27.311], [4.004, 7.988, 17.652], [5.988, 7.969, 19.09], [5.972, 2.011, 20.477], [3.997, 2.031, 21.846], [4.004, 0.019, 23.171], [6.013, 7.96, 24.58], [5.998, 2.003, 25.942], [3.995, 2.002, 27.329], [4.001, 3.999, 17.646], [5.996, 4.019, 19.065], [5.997, 5.982, 20.447], [4.017, 5.96, 21.81], [3.976, 3.979, 23.194], [5.984, 4.024, 24.555], [5.968, 5.986, 25.958], [4.018, 5.987, 27.298], [7.988, 7.983, 28.726], [2.01, 7.982, 30.113], [2.035, 1.996, 31.525], [7.992, 1.996, 32.906], [7.982, 4.001, 28.749], [2.012, 4.004, 30.119], [2.0, 5.994, 31.527], [7.96, 5.994, 32.9], [3.999, 7.952, 28.69], [5.982, 7.961, 30.134], [5.957, 1.993, 31.534], [3.995, 1.995, 32.92], [4.006, 4.033, 28.702], [5.981, 4.024, 30.153], [5.99, 5.997, 31.522], [4.025, 5.994, 32.904]]}, "run_times": ["r²SCAN+rVV10 relaxation of a strained layer in VASP, 2 runs (4 to 32 atoms): 76 to 1,734 s each on 16 vCPUs (AMD EPYC, Intel Xeon).", "r²SCAN and HSE06 levels of a strained layer in VASP, 2 runs (4 to 32 atoms): 237 to 2,785 s each on 16 vCPUs (AMD EPYC, Intel Xeon).", "r²SCAN levels of a strained layer, without and with spin–orbit coupling, in VASP, 2 runs (4 to 32 atoms): 44 to 670 s each on 16 vCPUs (AMD EPYC).", "r²SCAN relaxation of the superlattice in VASP (96 atoms): 1,914 s on 60 vCPUs (Intel Xeon)."]}